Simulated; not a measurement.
{"series": "Wet etching by NH₂OH, by its O, with 3 further water molecules: SiF₃ bound to N", "what_changes": "the group that leaves", "about": "These values are gathered from the members' own records, and the series may have further members that aren't given here. A pair of members is compared in the methods that have both. The methods disagree on it if two put it in opposite orders, each by more than any stated margin, and it's otherwise too close to tell if one is within that margin. Signs are counted likewise. A percentage is null where the mean size is within the margin. Agreement between methods doesn't show that they're right.", "quantities": [{"quantity": "the free-energy barrier at 25 °C, in kJ/mol, as the largest rise from the separate reactants, their complex or an intermediate", "methods_and_checks": ["Each cluster is a free molecule, whose name gives the bond that breaks after a dash, or as atoms 1 and 2 of its SMILES, and one step's rate isn't a film's etch rate. The functionals' values are def2-TZVPD single points by PySCF 2.15.1, in SMD water unless another continuum is named, on B3LYP-D4's structures, which a learned potential proposed, and with B3LYP-D4's vibrations. Any CCSD(T) is Psi4 1.11's DLPNO, with MP2's correction to the basis limit and ωB97M-V's solvation. The separate reactants are the cluster alone, and the etchant with its waters, each at 1 mol/L but for water, which is pure. Every method's barrier is along the path whose top is the lowest found by ωB97M-V, though it may start from a minimum beside that path, and every method's highest free energy is on that same path, which needn't be the lowest by the other methods. These calculations missed their check against measurements. ωB97M-V's barriers are 13 kJ/mol (17%) off on average for molecules in water, and order 49 of 53 clearly different pairs rightly, but its differences are about as far off as the measured ones are large. Against films' etch rates it's 27 kJ/mol (30%) off for Si, Ge and their compounds, and 44 (54%) too low for metals' oxides. It orders only 24 of 35 clear pairs of films rightly, and wrongly makes nitride faster than silica in dilute HF, and Ge slower than Si in H₂O₂."], "members": [{"member": "SiF₃–NHSiH₃", "note": "Associative. Its record lists a doubt.", "ωB97M-V": 34.3, "PBE0-D3(BJ)": 42.2, "r²SCAN-D4": 38.8, "LC-ωPBE-D3(BJ)": 39.5, "CCSD(T)": 39.2, "ωB97M-V in C-PCM": 38.7}, {"member": "SiF₃–N(SiH₃)₂", "note": "Associative.", "ωB97M-V": 58.3, "PBE0-D3(BJ)": 62.0, "LC-ωPBE-D3(BJ)": 65.5, "ωB97M-V in C-PCM": 57.8}]}, {"quantity": "the path's highest free energy above the separate reactants at 25 °C, in kJ/mol", "methods_and_checks": ["Each cluster is a free molecule, whose name gives the bond that breaks after a dash, or as atoms 1 and 2 of its SMILES, and one step's rate isn't a film's etch rate. The functionals' values are def2-TZVPD single points by PySCF 2.15.1, in SMD water unless another continuum is named, on B3LYP-D4's structures, which a learned potential proposed, and with B3LYP-D4's vibrations. Any CCSD(T) is Psi4 1.11's DLPNO, with MP2's correction to the basis limit and ωB97M-V's solvation. The separate reactants are the cluster alone, and the etchant with its waters, each at 1 mol/L but for water, which is pure. Every method's barrier is along the path whose top is the lowest found by ωB97M-V, though it may start from a minimum beside that path, and every method's highest free energy is on that same path, which needn't be the lowest by the other methods. These calculations missed their check against measurements. ωB97M-V's barriers are 13 kJ/mol (17%) off on average for molecules in water, and order 49 of 53 clearly different pairs rightly, but its differences are about as far off as the measured ones are large. Against films' etch rates it's 27 kJ/mol (30%) off for Si, Ge and their compounds, and 44 (54%) too low for metals' oxides. It orders only 24 of 35 clear pairs of films rightly, and wrongly makes nitride faster than silica in dilute HF, and Ge slower than Si in H₂O₂."], "members": [{"member": "SiF₃–NHSiH₃", "ωB97M-V": 26.8, "PBE0-D3(BJ)": 26.3, "r²SCAN-D4": 23.2, "LC-ωPBE-D3(BJ)": 27.0, "CCSD(T)": 39.2, "ωB97M-V in C-PCM": 38.7}, {"member": "SiF₃–N(SiH₃)₂", "ωB97M-V": 37.8, "PBE0-D3(BJ)": 44.1, "r²SCAN-D4": 37.8, "LC-ωPBE-D3(BJ)": 42.3, "ωB97M-V in C-PCM": 42.0}], "agreement": {"margin": 4.0, "all methods": {"on_each_member's_sign": {"agree": 2, "disagree": 0}, "on_each_pair's_order": {"agree": 0, "disagree": 0, "too_close_to_tell": 1}}, "PBE0-D3(BJ) against ωB97M-V": {"on_each_member's_sign": {"agree": 2, "disagree": 0}, "on_each_pair's_order": {"agree": 1, "disagree": 0}, "mean_difference": 2.9, "mean_absolute_difference_as_percent_of_the_mean_size": 10.5, "mean_absolute_difference_in_changes_between_members_as_percent_of_their_mean_size": 61.8}, "r²SCAN-D4 against ωB97M-V": {"on_each_member's_sign": {"agree": 2, "disagree": 0}, "on_each_pair's_order": {"agree": 1, "disagree": 0}, "mean_difference": -1.8, "mean_absolute_difference_as_percent_of_the_mean_size": 5.6, "mean_absolute_difference_in_changes_between_members_as_percent_of_their_mean_size": 32.7}, "LC-ωPBE-D3(BJ) against ωB97M-V": {"on_each_member's_sign": {"agree": 2, "disagree": 0}, "on_each_pair's_order": {"agree": 1, "disagree": 0}, "mean_difference": 2.35, "mean_absolute_difference_as_percent_of_the_mean_size": 7.3, "mean_absolute_difference_in_changes_between_members_as_percent_of_their_mean_size": 39.1}, "ωB97M-V in C-PCM against ωB97M-V": {"on_each_member's_sign": {"agree": 2, "disagree": 0}, "on_each_pair's_order": {"agree": 0, "disagree": 0, "too_close_to_tell": 1}, "mean_difference": 8.05, "mean_absolute_difference_as_percent_of_the_mean_size": 24.9, "mean_absolute_difference_in_changes_between_members_as_percent_of_their_mean_size": 70.0}}}, {"quantity": "the free energy of the whole reaction with the neutral reagent, between separate molecules with no explicit water at 25 °C, in kJ/mol", "methods_and_checks": ["Each cluster is a free molecule, whose name gives the bond that breaks after a dash, or as atoms 1 and 2 of its SMILES, and one step's rate isn't a film's etch rate. The functionals' values are def2-TZVPD single points by PySCF 2.15.1, in SMD water unless another continuum is named, on B3LYP-D4's structures, which a learned potential proposed, and with B3LYP-D4's vibrations. Any CCSD(T) is Psi4 1.11's DLPNO, with MP2's correction to the basis limit and ωB97M-V's solvation. The separate reactants are the cluster alone, and the etchant with its waters, each at 1 mol/L but for water, which is pure.", "Against eight measured equilibria, ωB97M-V's net reactions are 28 kJ/mol (109%) too favourable for the four in which HF replaces a borate's OH, and 6 (47%) off on average for the rest."], "members": [{"member": "SiF₃–NHSiH₃", "ωB97M-V": -12.3, "PBE0-D3(BJ)": -8.4, "r²SCAN-D4": -16.9, "LC-ωPBE-D3(BJ)": -5.6, "CCSD(T)": -13.8, "ωB97M-V in C-PCM": -15.4}, {"member": "SiF₃–N(SiH₃)₂", "ωB97M-V": -20.2, "PBE0-D3(BJ)": -16.4, "r²SCAN-D4": -24.9, "LC-ωPBE-D3(BJ)": -12.8, "CCSD(T)": -22.2, "ωB97M-V in C-PCM": -21.6}], "agreement": {"margin": 4.0, "all methods": {"on_each_member's_sign": {"agree": 2, "disagree": 0}, "on_each_pair's_order": {"agree": 1, "disagree": 0}}, "PBE0-D3(BJ) against ωB97M-V": {"on_each_member's_sign": {"agree": 2, "disagree": 0}, "on_each_pair's_order": {"agree": 1, "disagree": 0}, "mean_difference": 3.85, "mean_absolute_difference_as_percent_of_the_mean_size": 23.7, "mean_absolute_difference_in_changes_between_members_as_percent_of_their_mean_size": 1.3}, "r²SCAN-D4 against ωB97M-V": {"on_each_member's_sign": {"agree": 2, "disagree": 0}, "on_each_pair's_order": {"agree": 1, "disagree": 0}, "mean_difference": -4.65, "mean_absolute_difference_as_percent_of_the_mean_size": 28.6, "mean_absolute_difference_in_changes_between_members_as_percent_of_their_mean_size": 1.3}, "LC-ωPBE-D3(BJ) against ωB97M-V": {"on_each_member's_sign": {"agree": 2, "disagree": 0}, "on_each_pair's_order": {"agree": 1, "disagree": 0}, "mean_difference": 7.05, "mean_absolute_difference_as_percent_of_the_mean_size": 43.4, "mean_absolute_difference_in_changes_between_members_as_percent_of_their_mean_size": 8.9}, "CCSD(T) against ωB97M-V": {"on_each_member's_sign": {"agree": 2, "disagree": 0}, "on_each_pair's_order": {"agree": 1, "disagree": 0}, "mean_difference": -1.75, "mean_absolute_difference_as_percent_of_the_mean_size": 10.8, "mean_absolute_difference_in_changes_between_members_as_percent_of_their_mean_size": 6.3}, "ωB97M-V in C-PCM against ωB97M-V": {"on_each_member's_sign": {"agree": 2, "disagree": 0}, "on_each_pair's_order": {"agree": 1, "disagree": 0}, "mean_difference": -2.25, "mean_absolute_difference_as_percent_of_the_mean_size": 13.8, "mean_absolute_difference_in_changes_between_members_as_percent_of_their_mean_size": 21.5}}}]}